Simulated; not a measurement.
{"formula": "TlBr", "space_group": "Pm-3m", "property": "an insulator's optical gap, which is its quasiparticle gap less the exciton's binding", "method": {"name": "G₀W₀ with the Wannier–Mott model, starting from the crystal as relaxed in r²SCAN+rVV10", "program": "dft", "as_run": ["Optical gap by G₀W₀, with the Wannier–Mott model in place of the Bethe–Salpeter equation, in the DFT code, from r²SCAN's states on its structure from r²SCAN+rVV10. Spin–orbit coupling, phonons and the ions' screening are left out."], "by_quantity": ["optical gap: G₀W₀ and the Wannier–Mott model, for the lowest exciton, which may be dark or indirect; with the binding by the Wannier–Mott model"], "in_general": "The lowest singlet exciton's binding energy is taken off G₀W₀'s gap from r²SCAN, which copper can make 1 eV too low. Spin–orbit coupling, phonons and the ions' screening are left out. The result missed 45 measured optical gaps above 3 eV by 0.4 eV on average, against HSE06's 0.8. It was 0.3 eV too high in d⁰ and f⁰ oxides under 5 eV, probably partly because our basis is incomplete, and averaged 0.3 too low above 5 eV. The DFT code calculates the quasiparticle levels and solves the equation. Our own scripts extrapolate both in k-points and basis, subtract the binding from the gap, and use the Wannier–Mott formula for an exciton that is too wide.", "caveats": ["No parameter was fitted to measurement, but r²SCAN is G₀W₀'s usual start here because it came nearest to measured gaps in tests, which may have included this crystal."]}, "notes": ["Optical gap by G₀W₀, with the Wannier–Mott model in place of the Bethe–Salpeter equation, in the DFT code, from r²SCAN's states on its structure from r²SCAN+rVV10. Spin–orbit coupling, phonons and the ions' screening are left out."], "values": {"optical_gap_by_G₀W₀_and_the_Wannier–Mott_model_in_eV": "3.21 (with the binding by the Wannier–Mott model)", "energy_of_the_lowest_direct_exciton_by_G₀W₀_and_the_Wannier–Mott_model_in_eV": 3.21, "excess_of_the_least_direct_gap_over_the_band_gap_by_G₀W₀_before_the_exciton_in_eV": 0, "binding_energy_of_the_exciton_that_the_optical_gap_counts_in_eV": "0.06 (by the Wannier–Mott model)", "band_gap_by_G₀W₀_before_the_exciton_in_eV": 3.27, "is_found_to_have_a_dark_or_weak_lowest_exciton_with_no_bright_line_within_0.4_eV_(counted_as_no_if_its_brightness_isn't_calculated)": false}, "structure": {"cell": {"a": 3.946}, "sites": [["Tl", "1a", 0, 0, 0], ["Br", "1b", 0.5, 0.5, 0.5]], "relaxed_in": "r²SCAN+rVV10", "starting_structure": "a measured one from the Crystallography Open Database"}, "notes_on_the_results": {"notes": ["Band gap by G₀W₀: 3.27 eV, direct, at X.", "The bands' curvature at r²SCAN's least direct gap suggests an exciton with a radius of 22 Å, too wide for the equation's k-meshes, so the equation wasn't tried. The Wannier–Mott model stands in, with r²SCAN's masses and an electronic permittivity of 5.67 by perturbation theory. It gives a binding energy of 0.06 eV. The exciton's brightness isn't calculated.", "Optical gap: 3.21 eV, with a numerical error of about 0.06 eV.", "Spin–orbit coupling narrows r²SCAN's gap by 0.76 eV, which isn't included."], "on_the_method": {"caveats": ["The bands' curvature at r²SCAN's least direct gap suggests an exciton with a radius of 22 Å, too wide for the equation's k-meshes, so the equation wasn't tried. The Wannier–Mott model stands in, with r²SCAN's masses and an electronic permittivity of 5.67 by perturbation theory. It gives a binding energy of 0.06 eV."], "uncertainty_of_the_calculation": {"optical gap": "0.06 eV"}}}, "run_times": {"this_calculation": ["G₀W₀@r²SCAN quasiparticle energies with their ground state, 6 runs (2 atoms): from 3 s (2×2×2 k-mesh, 150 bands, 100 eV screening cutoff) to 2.4 min (2×2×2 k-mesh, 1,135 bands, 400 eV screening cutoff) on 4 vCPUs (Intel Xeon), summing to 4.4 min.", "G₀W₀@r²SCAN quasiparticle energies with their ground state (2 atoms, 2×2×2 k-mesh, 2,070 bands, 600 eV screening cutoff): 5.3 min on 16 vCPUs (Intel Xeon).", "r²SCAN+rVV10 single point with band energies (2 atoms, 128 k-points, bands at 17 k-points): 2 s on 4 vCPUs (Intel Xeon).", "r²SCAN single point, 2 runs (2 atoms): 1 s (128 k-points) and 1 s (686 k-points) on 4 vCPUs (Intel Xeon).", "r²SCAN single point with band energies, 4 runs (2 atoms): from 1 s (128 k-points, bands at 45 k-points) to 2 s (686 k-points, bands at 53 k-points) on 4 vCPUs (Intel Xeon), summing to 5 s.", "r²SCAN DFPT permittivity and Born charges with their ground state (2 atoms, 500 k-points, 600-point k-mesh for the field's response in a reduced basis, 3,072-point k-mesh for the sum of the electric susceptibility): 31 s on 4 vCPUs (Intel Xeon).", "r²SCAN+SOC single point with band energies (2 atoms, 128 k-points, with a search for the band edges over many further k-points): 7 s on 4 vCPUs (Intel Xeon).", "Together these used 1.8 vCPU-hours."]}}